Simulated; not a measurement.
{"formula": "Mg4InGa2", "space_group": "P1", "property": "Bader charges", "method": {"name": "r²SCAN, with Bader's analysis of the density", "program": "our DFT code", "known_error": "In our tests on over 100 crystals, our DFT code's and VASP's mean charges of an element differed by 0.01 e in the median, and by about 0.3 e at most, in perchlorates, where our DFT code's match a calculation with all the electrons."}, "notes": ["Sites are numbered by element in the order of the structure's list, and are given only where an element's atoms differ by 0.05 e or more.", "A Bader charge is not an oxidation state: in a salt it's usually smaller, and in an alloy it also counts how the atoms share the space.", "Our own script averages the atoms' charges, and gives any maximum of the density on a bond between two like atoms of a non-metal or metalloid to those atoms.", "Electrons between the atoms, as in an electride, count as an atom's unless the density has a maximum there."], "values": {"mean_charges_e": {"Mg": 1.45, "In": -1.86, "Ga": -1.96}, "charges_of_unlike_sites_e": {"Mg1": 1.33, "Mg2": 1.47, "Mg3": 1.5, "Mg4": 1.46, "Mg5": 1.46, "Mg6": 1.44, "Mg7": 1.46, "Mg8": 1.44, "In1": -1.81, "In2": -1.91, "Ga1": -1.66, "Ga2": -1.98, "Ga3": -2.23, "Ga4": -1.98}, "mean_basin_volumes_Å3": {"Mg": 8.0, "In": 42.4, "Ga": 36.4}}, "structure": {"cell": {"a": 6.028, "b": 7.352, "c": 7.283, "alpha": 101.94, "beta": 101.72, "gamma": 104.43}, "sites": [["Mg", "1a", 0, 0, 0], ["Mg", "1a", 0.0215, 0.6854, 0.6031], ["Mg", "1a", 0.2892, 0.9641, 0.3512], ["Mg", "1a", 0.4081, 0.5523, 0.2875], ["Mg", "1a", 0.5015, 0.4945, 0.7604], ["Mg", "1a", 0.5579, 0.1731, 0.0484], ["Mg", "1a", 0.7734, 0.9438, 0.3459], ["Mg", "1a", 0.9697, 0.3586, 0.8198], ["In", "1a", 0.5811, 0.9009, 0.6877], ["In", "1a", 0.8787, 0.5843, 0.1611], ["Ga", "1a", 0.1021, 0.2926, 0.4069], ["Ga", "1a", 0.1984, 0.0984, 0.7], ["Ga", "1a", 0.3253, 0.7543, 0.9935], ["Ga", "1a", 0.667, 0.3201, 0.4501]], "relaxed_in": "r²SCAN", "starting_structure": "a calculated one from the Alexandria database"}, "ground_state": {"method": "r²SCAN", "program": "our DFT code", "energy_above_hull_meV_per_atom": 77, "magnetic_order": "none"}, "run_times": {"this_property": ["Our DFT code, r²SCAN single point with Bader charges (14 atoms, 324 k-points): 56 s on 16 vCPUs (AMD EPYC)."]}}